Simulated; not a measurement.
{"material": "amorphous Sc₀.₆Nd₀.₄O₁.₅ on 4H-SiC", "family": "amorphous insulators on GaN and silicon carbide", "design": {"channel": "4H-SiC", "host": "Sc", "guest": "Nd", "share": 0.4, "nitrogen": 0}, "what": "one cell of amorphous Sc₀.₆Nd₀.₄O₁.₅", "formula": "Nd16Sc24O60", "method": "Quenched from the melt with the learned potential PET-MAD, which also gave the vibrations, and relaxed with its cell in r²SCAN (our DFT code). The gap with vibrations is from one snapshot, so its difference from the gap at rest is noisy. A gap is at Γ. It passes over one filled level for every 20 anions, and up to as many empty ones that are spread over fewer than ten atoms. The optical permittivity is from r²SCAN in VASP.", "check_against_measurements": {"summary": "Barriers for holes were compared with 18 photoemission values from three groups, mostly of simple oxides on GaN. A change of insulator within one group's values was 0.63 eV off, against 1.03 eV for predicting no change, but among the metal oxides alone it was hardly better than predicting no change. Barriers for electrons failed the same check (1.6 eV off, no better than no change), and oxynitrides, the interface's own dipole and the other properties are unchecked.", "properties": {"barrier for holes": {"bar": "missed, with an error in a change of 0.63 eV, where 0.5 was allowed and predicting no change gives 1.03", "least_change_taken_as_resolved": "0.65 eV"}}, "failed": {"barrier for electrons": "an error in a change of 1.63 eV, against a bar of 0.50 and 1.60 for predicting no change"}}, "known_limit": "Against 12 measured cases on GaN and SiC, ten of this method's conduction edges were within about 0.8 eV, as often high as low. MgO's was about 3 eV too low, and that of an oxide of Al and Ti 1.5 eV too high. So a change in the barrier for electrons between insulators was no better than predicting none. Where our DFT code holds a lanthanide's 4f shell in the core, it uses pslibrary's PAW files with an added f projector. That projector was set by agreement with VASP, so a repeat in VASP isn't wholly independent.", "caveats": ["The learned potential treated Nd as La. DFT has Nd with its 4f shell in the core, so the edges leave out any 4f levels.", "By our own rule, a cell is partly crystallised if its cations' strongest Bragg peak is over half a perfect crystal's. Glassy ones have 0.15 to 0.4 of it, and some lie between.", "The hybrid's gaps of these glasses can miss those of real films by about 2 eV either way. Silica's is 9.9 eV against a measured 8.9 (Afanas'ev and Stesmans, 2000), and MgO's barriers on GaN are 2.3 eV for holes and 0.1 for electrons, against a measured 1.2 and 2.8 (Supardan and colleagues, 2019)."], "quench_ps": 14.1, "partly_crystallised": false, "density_g_cm3": 5.092, "optical_permittivity_zz": 4.134, "gap_ev": {"r2scan": 4.227, "hse06": 5.23, "dielectric_dependent_pbe0": 5.899, "dielectric_dependent_pbe0_with_vibrations": 5.654}, "cations": {"Nd": {"anions_around": 6.625, "median_bond_angstrom": 2.427}, "Sc": {"anions_around": 5.667, "median_bond_angstrom": 2.099}}, "largest_force_left_ev_angstrom": 0.019, "structure_from_learned_potential": {"lattice_angstrom": [[11.301, 0.0, 0.0], [0.0, 11.301, 0.0], [0.0, 0.0, 11.301]], "sites_fractional": [["O", 0.4319, 0.9044, 0.8209], ["Nd", 0.5475, 0.9341, 0.6529], ["Sc", 0.9367, 0.612, 0.7473], ["Nd", 0.9062, 0.8411, 0.556], ["O", 0.7225, 0.6253, 0.1166], ["O", 0.7807, 0.7089, 0.7135], ["O", 0.6253, 0.9511, 0.1966], ["Nd", 0.0489, 0.7937, 0.0717], ["Nd", 0.6885, 0.5766, 0.5727], ["Sc", 0.0515, 0.1091, 0.5718], ["O", 0.758, 0.1747, 0.4712], ["O", 0.2981, 0.6964, 0.7909], ["Nd", 0.2085, 0.5437, 0.9096], ["Sc", 0.1583, 0.2726, 0.3649], ["O", 0.0468, 0.5919, 0.1458], ["O", 0.0796, 0.9493, 0.4695], ["O", 0.1407, 0.9216, 0.2088], ["O", 0.3505, 0.3027, 0.3489], ["Sc", 0.4474, 0.3004, 0.1972], ["O", 0.253, 0.6884, 0.0505], ["Sc", 0.6767, 0.0733, 0.3478], ["Nd", 0.7657, 0.2644, 0.8443], ["O", 0.8663, 0.3105, 0.0628], ["O", 0.3379, 0.7493, 0.2871], ["O", 0.7968, 0.9259, 0.3895], ["Sc", 0.2762, 0.2704, 0.954], ["O", 0.1775, 0.1271, 0.9839], ["Sc", 0.3855, 0.119, 0.4526], ["O", 0.4779, 0.4969, 0.6388], ["Nd", 0.7256, 0.7435, 0.9313], ["O", 0.2192, 0.3118, 0.7787], ["O", 0.8842, 0.4508, 0.8311], ["Sc", 0.4304, 0.418, 0.4781], ["O", 0.0512, 0.7465, 0.6639], ["O", 0.3936, 0.4753, 0.8558], ["O", 0.937, 0.6833, 0.9191], ["O", 0.5543, 0.0591, 0.4821], ["Nd", 0.8947, 0.5028, 0.0333], ["O", 0.2889, 0.7741, 0.5191], ["O", 0.6798, 0.1659, 0.0202], ["O", 0.5282, 0.7263, 0.611], ["Sc", 0.4341, 0.6947, 0.4423], ["Sc", 0.249, 0.059, 0.138], ["O", 0.5809, 0.2113, 0.2747], ["Sc", 0.2922, 0.177, 0.6888], ["O", 0.6074, 0.3938, 0.8816], ["Nd", 0.2306, 0.8728, 0.6869], ["O", 0.9262, 0.0036, 0.66], ["O", 0.7598, 0.6577, 0.3729], ["Nd", 0.8763, 0.3344, 0.4874], ["O", 0.221, 0.1871, 0.5147], ["O", 0.8516, 0.8475, 0.1512], ["Sc", 0.513, 0.4923, 0.9932], ["O", 0.3536, 0.4337, 0.0886], ["O", 0.1281, 0.1832, 0.2091], ["O", 0.9517, 0.0409, 0.054], ["O", 0.367, 0.021, 0.6077], ["O", 0.9625, 0.2032, 0.8717], ["O", 0.8027, 0.1248, 0.2272], ["Nd", 0.0102, 0.0094, 0.8522], ["O", 0.1665, 0.8736, 0.9102], ["O", 0.587, 0.4119, 0.1439], ["O", 0.912, 0.5571, 0.5527], ["O", 0.1548, 0.0671, 0.7174], ["O", 0.4468, 0.2643, 0.5863], ["Sc", 0.329, 0.8153, 0.9482], ["Sc", 0.4542, 0.8892, 0.2396], ["Sc", 0.7223, 0.2727, 0.1678], ["Sc", 0.4541, 0.6342, 0.7553], ["O", 0.6307, 0.1239, 0.7353], ["Nd", 0.9752, 0.03, 0.2873], ["Sc", 0.7237, 0.8102, 0.2776], ["O", 0.3416, 0.0061, 0.3186], ["Nd", 0.1509, 0.5903, 0.5541], ["O", 0.0957, 0.707, 0.376], ["Nd", 0.514, 0.0633, 0.9496], ["O", 0.5545, 0.7901, 0.3513], ["O", 0.6965, 0.3624, 0.6259], ["Nd", 0.9447, 0.5801, 0.331], ["Sc", 0.2042, 0.8516, 0.3714], ["O", 0.0057, 0.1893, 0.414], ["Sc", 0.6262, 0.204, 0.5804], ["O", 0.7972, 0.4199, 0.2812], ["O", 0.9867, 0.2679, 0.639], ["O", 0.4078, 0.2071, 0.8373], ["O", 0.3188, 0.5458, 0.4359], ["O", 0.3831, 0.9313, 0.0753], ["O", 0.0934, 0.5181, 0.7405], ["Sc", 0.4849, 0.358, 0.7568], ["O", 0.7015, 0.9366, 0.9332], ["O", 0.0922, 0.4362, 0.382], ["O", 0.5514, 0.5239, 0.4029], ["Sc", 0.0229, 0.217, 0.0466], ["Sc", 0.6645, 0.5327, 0.2592], ["Nd", 0.2471, 0.5697, 0.2276], ["O", 0.5342, 0.6573, 0.915], ["Sc", 0.7722, 0.01, 0.0821], ["O", 0.1078, 0.3696, 0.981], ["O", 0.3818, 0.1815, 0.0866], ["Sc", 0.0438, 0.3438, 0.7858]]}, "structure_after_r2scan": {"lattice_angstrom": [[11.268, -0.12, 0.017], [-0.12, 11.329, 0.028], [0.017, 0.028, 11.105]], "sites_fractional": [["O", 0.4185, 0.9131, 0.8199], ["Nd", 0.5451, 0.9395, 0.6603], ["Sc", 0.9401, 0.6119, 0.7464], ["Nd", 0.9081, 0.8417, 0.5583], ["O", 0.7026, 0.5989, 0.087], ["O", 0.7847, 0.709, 0.7078], ["O", 0.6248, 0.9545, 0.2001], ["Nd", 0.0446, 0.7863, 0.0706], ["Nd", 0.6907, 0.5754, 0.5697], ["Sc", 0.0506, 0.1078, 0.5744], ["O", 0.7602, 0.1762, 0.4719], ["O", 0.3004, 0.6972, 0.7919], ["Nd", 0.2203, 0.5394, 0.9111], ["Sc", 0.1592, 0.2739, 0.3667], ["O", 0.0356, 0.5897, 0.1472], ["O", 0.0752, 0.9508, 0.4682], ["O", 0.1328, 0.92, 0.2075], ["O", 0.3502, 0.3021, 0.353], ["Sc", 0.4454, 0.3034, 0.199], ["O", 0.2396, 0.6882, 0.0507], ["Sc", 0.6786, 0.073, 0.3494], ["Nd", 0.7686, 0.2656, 0.8464], ["O", 0.8643, 0.3111, 0.06], ["O", 0.3332, 0.7508, 0.2861], ["O", 0.8052, 0.924, 0.3858], ["Sc", 0.2741, 0.2648, 0.9508], ["O", 0.1728, 0.1236, 0.9816], ["Sc", 0.3893, 0.1196, 0.449], ["O", 0.4902, 0.4985, 0.6411], ["Nd", 0.7299, 0.7486, 0.9284], ["O", 0.2231, 0.3123, 0.7757], ["O", 0.8893, 0.4491, 0.8301], ["Sc", 0.431, 0.4184, 0.4805], ["O", 0.0534, 0.7466, 0.6615], ["O", 0.4038, 0.4773, 0.8635], ["O", 0.9328, 0.6836, 0.9181], ["O", 0.5567, 0.0551, 0.4859], ["Nd", 0.8864, 0.505, 0.0309], ["O", 0.2856, 0.7729, 0.5207], ["O", 0.6787, 0.1652, 0.0183], ["O", 0.5307, 0.7332, 0.6077], ["Sc", 0.432, 0.6958, 0.4432], ["Sc", 0.2451, 0.0566, 0.138], ["O", 0.576, 0.2059, 0.2797], ["Sc", 0.2964, 0.1759, 0.6867], ["O", 0.6178, 0.3989, 0.8858], ["Nd", 0.2319, 0.8738, 0.6899], ["O", 0.9257, 0.9998, 0.668], ["O", 0.7615, 0.6567, 0.365], ["Nd", 0.8812, 0.3338, 0.4908], ["O", 0.2216, 0.1851, 0.5142], ["O", 0.831, 0.8312, 0.1267], ["Sc", 0.5334, 0.5036, 0.0005], ["O", 0.3612, 0.4532, 0.1078], ["O", 0.1286, 0.1808, 0.2102], ["O", 0.9486, 0.0366, 0.0576], ["O", 0.3659, 0.0202, 0.6047], ["O", 0.963, 0.2043, 0.874], ["O", 0.8041, 0.1247, 0.2255], ["Nd", 0.0157, 0.0137, 0.8568], ["O", 0.1588, 0.8718, 0.9105], ["O", 0.5903, 0.4022, 0.1471], ["O", 0.9108, 0.5511, 0.5509], ["O", 0.1577, 0.0647, 0.7188], ["O", 0.451, 0.2649, 0.5868], ["Sc", 0.3219, 0.816, 0.9485], ["Sc", 0.4523, 0.8889, 0.2372], ["Sc", 0.721, 0.2698, 0.1678], ["Sc", 0.4578, 0.6377, 0.7544], ["O", 0.6309, 0.1274, 0.741], ["Nd", 0.9756, 0.0335, 0.2878], ["Sc", 0.7225, 0.812, 0.2761], ["O", 0.3393, 0.0036, 0.3179], ["Nd", 0.1509, 0.5971, 0.5523], ["O", 0.0915, 0.7082, 0.3771], ["Nd", 0.51, 0.066, 0.9497], ["O", 0.5539, 0.777, 0.3366], ["O", 0.7038, 0.3646, 0.6261], ["Nd", 0.9445, 0.5761, 0.3354], ["Sc", 0.2006, 0.8533, 0.3714], ["O", 0.0049, 0.19, 0.4142], ["Sc", 0.6288, 0.2061, 0.5818], ["O", 0.801, 0.4221, 0.2815], ["O", 0.9886, 0.2661, 0.6415], ["O", 0.4104, 0.208, 0.8374], ["O", 0.3202, 0.5466, 0.4405], ["O", 0.3814, 0.9337, 0.074], ["O", 0.0998, 0.521, 0.7427], ["Sc", 0.4931, 0.3609, 0.7629], ["O", 0.6872, 0.9386, 0.9283], ["O", 0.093, 0.4382, 0.3852], ["O", 0.5554, 0.5189, 0.4031], ["Sc", 0.0184, 0.2194, 0.0493], ["Sc", 0.6658, 0.5287, 0.2583], ["Nd", 0.2402, 0.5727, 0.2302], ["O", 0.5398, 0.6688, 0.9097], ["Sc", 0.7665, 0.0085, 0.0773], ["O", 0.1156, 0.3669, 0.9836], ["O", 0.3783, 0.1844, 0.086], ["Sc", 0.0469, 0.3463, 0.7868]]}, "run_times": ["r²SCAN and HSE06 on the channel's crystal in our DFT code (8 atoms): 8 s on 16 vCPUs (Intel Xeon).", "melt, quench and vibrations of the glass with PET-MAD, 6 runs (100 atoms): 1,866 to 2,410 s each on 4 vCPUs (AMD EPYC).", "r²SCAN relaxation of the glass in our DFT code, 6 runs (100 atoms): 158 to 537 s each on 16 vCPUs (AMD EPYC).", "levels of the glass in our DFT code, once with HSE06 and twice with dielectric-dependent PBE0, 6 runs (100 atoms): 248 to 1,832 s each on 16 vCPUs (AMD EPYC, Intel Xeon).", "melt and quench of the insulator on the channel with PET-MAD, 10 runs (275 atoms): 833 to 2,153 s each on 16 vCPUs (AMD EPYC, Intel Xeon).", "r²SCAN relaxation of the stack in our DFT code, 10 runs (371 atoms): 246 to 1,046 s each on 16 vCPUs (AMD EPYC, Intel Xeon)."]}